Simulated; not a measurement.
{"formula": "RbCuPdF5", "space_group": "Imma", "property": "orbital make-up of the electronic states", "method": {"name": "r²SCAN+U (U = 3 eV on Cu), with Löwdin's projections of the states", "program": "our DFT code", "known_error": "In our tests on eleven compounds of Cr to Ni, VASP's U, which acts on other orbitals than our DFT code's, gave the d states 1 to 9 points more of the valence edge, in one made the lowest empty state another band's, and moved the d states' centre up by up to 0.4 eV and the anion's p down by up to 0.6 in the five where those were compared, while another choice of orbitals often changes a share by 10 to 60% of itself."}, "notes": ["Our DFT code projects the states on free atoms' orbitals, made orthogonal by Löwdin's method, and our own script averages over energy, so counts and shares are approximate.", "A shell's centre is the mean energy of the middle 80% of its filled states, over all its element's atoms, and its marks are the means around their 10% and 90% points. Its count includes its share of the bonds, so a formally empty shell has one too.", "What a shell has below the lowest energy that is counted, as in the 2s bands of N, O and F, is left out, so its count can be short.", "Energies are from the valence-band top, and states are counted down to −12 eV, or −17 for Rb 4p. A shell may have gaps between its marks, so its centre is a mean and needn't be a level. Weight in a distant band can pull a mark far out, and the centre too.", "The U lowers the filled states of the shell that it acts on and raises the empty ones, so these figures depend on its size.", "The shares of the highest filled and the lowest empty state are means over any states that are degenerate with them. Those within 0.3 eV can differ, since a flatter band nearby can outweigh that state.", "The rest of the states lies in shells that aren't named, such as most elements' outer s, or in no orbital, as between the atoms. Most metals' empty p shells aren't projected on, so their neighbours' counts and shares take in part of that weight.", "These states are calculated without spin–orbit coupling, which would split Rb 4p.", "The remaining notes are on the crystal's structure and ground state.", "In our tests on five chlorides and bromides, the gap in r²SCAN with a U was up to 1.5 eV too narrow. We have tested no fluoride, whose gap may be several eV too narrow.", "r²SCAN+U can choose the wrong magnetic order, or give one to a crystal that really has none.", "Where Cu is beyond divalent, the gap and the moments can be false: r²SCAN with a U gave both to LaCuO₃, whose films are paramagnetic metals (Wang et al., arXiv:2504.07369, 2025)."], "caution": "The crystal's structure or ground state is in some doubt; see the notes after the results.", "values": {"filled_shells": {"Rb 4p": {"electrons_per_atom": 6.0, "centre_eV": -9.94, "lower_mark_eV": -10.1, "upper_mark_eV": -9.5}, "Cu 3d": {"electrons_per_atom": 9.1, "centre_eV": -4.98, "lower_mark_eV": -7.2, "upper_mark_eV": -3.0}, "Pd 4d": {"electrons_per_atom": 8.4, "centre_eV": -2.34, "lower_mark_eV": -6.3, "upper_mark_eV": -1.0}, "F 2p": {"electrons_per_atom": 5.7, "centre_eV": -5.12, "lower_mark_eV": -7.0, "upper_mark_eV": -3.1}}, "shares_within_0.3_eV_of_the_valence_band_top_percent": {"Pd 4d": 83, "F 2p": 11, "the rest": 6}, "shares_within_0.3_eV_of_the_conduction_band_bottom_percent": {"Cu 3d": 66, "F 2p": 17, "Pd 4d": 13, "the rest": 5}, "shares_of_the_highest_filled_state_percent": {"Pd 4d": 81, "F 2p": 12, "Cu 3d": 1, "the rest": 5}, "shares_of_the_lowest_empty_state_percent": {"Cu 3d": 53, "Pd 4d": 24, "F 2p": 16, "the rest": 7}}, "structure": {"cell": {"a": 6.327, "b": 7.243, "c": 10.837}, "sites": [["Rb", "4e", 0, 0.25, 0.5829], ["Cu", "4a", 0, 0, 0], ["Pd", "4c", 0.25, 0.25, 0.25], ["F", "4e", 0, 0.25, 0.9416], ["F", "16j", 0.2457, 0.0587, 0.1205]], "relaxed_in": "r²SCAN+U (U = 3 eV on Cu)", "starting_structure": "a calculated one from the Materials Cloud three-dimensional crystals database, as copied in the data set Massive Atomic Diversity"}, "ground_state": {"method": "r²SCAN+U", "program": "our DFT code", "energy_above_hull_meV_per_atom": 14, "magnetic_order": "antiferromagnetic"}, "notes_on_the_results": {"notes": ["The highest energy at which Rb 4p holds most of the states is −9.77 eV, and the next band begins 1.30 eV above that.", "The remaining notes are on the crystal's structure and ground state.", "The electrons with a U may settle in several states, and this is the lowest that a search found in this cell."]}, "run_times": {"this_property": ["Our DFT code, r²SCAN+U single point with density of states (16 atoms, 6×6×6 k-mesh, 10×10×10 k-mesh for the density of states, spin-polarised): 1.9 min on 16 vCPUs (AMD EPYC)."]}}